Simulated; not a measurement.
{"series": "surface segregation, as the crystal changes (dopant: S; face: (001)-2×1; cover: none; strain: strained by −3.0% in its plane)", "what_changes": "the crystal", "about": "These values are gathered from the members' own records, and the series may have further members that aren't given here. A pair of members is compared in the methods that have both. The methods disagree on it if two put it in opposite orders, each by more than any stated margin, and it's otherwise too close to tell if one is within that margin. Signs are counted likewise. A percentage is null where the mean size is within the margin. Agreement between methods doesn't show that they're right.", "quantities": [{"quantity": "the segregation energy from a deep layer to the lowest site in the outermost layer of the atoms that it replaces, with any cover left in place, in eV", "methods_and_checks": ["Plane-wave PAW DFT on slabs in the DFT code, with no zero-point terms. The structures were relaxed with r²SCAN+rVV10, and any other method is a single point on those. This sort of step missed our check against measurements. Against 6 measured segregation enthalpies on Si(001) and Ge(001), r²SCAN+rVV10 was off by 0.29 eV on average (53% of their mean size), and too low in 4. On the same structures the error was 0.30 eV (53%) in HSE06-D3(BJ), 0.26 eV (47%) in rev-vdW-DF2, 0.28 eV (51%) in RPBE. Of 9 differences over 0.3 eV between those cases, r²SCAN+rVV10 had the right sign in 8, and was off by 0.39 eV (72%) on average. The references are all one laboratory's, from growth that may not have reached equilibrium, and no compound was checked. RPBE has no dispersion term, so can put a state that dispersion binds, as it does a large adsorbed molecule, far too high. The methods' agreement is therefore also counted without it. "], "members": [{"member": "Ge, in a cell of four dimers", "note": "Its own record lists a doubt. The program warned of one of its states in HSE06-D3(BJ).", "r²SCAN+rVV10": -3.19, "HSE06-D3(BJ)": -3.47, "rev-vdW-DF2": -2.61, "RPBE": -2.66}, {"member": "Si", "note": "Its own record lists a doubt. On a finer k-mesh, r²SCAN+rVV10 gives -3.16 eV. The program warned of one of its states in HSE06-D3(BJ).", "r²SCAN+rVV10": -3.19, "HSE06-D3(BJ)": -3.49, "rev-vdW-DF2": -2.89, "RPBE": -2.92}], "agreement": {"margin": 0.03, "all methods but RPBE": {"on_each_member's_sign": {"agree": 2, "disagree": 0}, "on_each_pair's_order": {"agree": 0, "disagree": 0, "too_close_to_tell": 1}}, "all methods": {"on_each_member's_sign": {"agree": 2, "disagree": 0}, "on_each_pair's_order": {"agree": 0, "disagree": 0, "too_close_to_tell": 1}}, "HSE06-D3(BJ) against r²SCAN+rVV10": {"on_each_member's_sign": {"agree": 2, "disagree": 0}, "on_each_pair's_order": {"agree": 0, "disagree": 0, "too_close_to_tell": 1}, "mean_difference": -0.29, "mean_absolute_difference_as_percent_of_the_mean_size": 9.1, "mean_absolute_difference_in_changes_between_members_as_percent_of_their_mean_size": null}, "rev-vdW-DF2 against r²SCAN+rVV10": {"on_each_member's_sign": {"agree": 2, "disagree": 0}, "on_each_pair's_order": {"agree": 0, "disagree": 0, "too_close_to_tell": 1}, "mean_difference": 0.44, "mean_absolute_difference_as_percent_of_the_mean_size": 13.8, "mean_absolute_difference_in_changes_between_members_as_percent_of_their_mean_size": null}, "RPBE against r²SCAN+rVV10": {"on_each_member's_sign": {"agree": 2, "disagree": 0}, "on_each_pair's_order": {"agree": 0, "disagree": 0, "too_close_to_tell": 1}, "mean_difference": 0.4, "mean_absolute_difference_as_percent_of_the_mean_size": 12.5, "mean_absolute_difference_in_changes_between_members_as_percent_of_their_mean_size": null}}}, {"quantity": "the segregation energy from a deep layer to the lowest site in the second outermost layer of the atoms that it replaces, with any cover left in place, in eV", "methods_and_checks": ["Plane-wave PAW DFT on slabs in the DFT code, with no zero-point terms. The structures were relaxed with r²SCAN+rVV10, and any other method is a single point on those. This sort of step missed our check against measurements. Against 6 measured segregation enthalpies on Si(001) and Ge(001), r²SCAN+rVV10 was off by 0.29 eV on average (53% of their mean size), and too low in 4. On the same structures the error was 0.30 eV (53%) in HSE06-D3(BJ), 0.26 eV (47%) in rev-vdW-DF2, 0.28 eV (51%) in RPBE. Of 9 differences over 0.3 eV between those cases, r²SCAN+rVV10 had the right sign in 8, and was off by 0.39 eV (72%) on average. The references are all one laboratory's, from growth that may not have reached equilibrium, and no compound was checked. RPBE has no dispersion term, so can put a state that dispersion binds, as it does a large adsorbed molecule, far too high. The methods' agreement is therefore also counted without it. "], "members": [{"member": "Ge, in a cell of four dimers", "note": "Its own record lists a doubt. The program warned of one of its states in HSE06-D3(BJ).", "r²SCAN+rVV10": -1.79, "HSE06-D3(BJ)": -2.03, "rev-vdW-DF2": -1.58, "RPBE": -1.57}, {"member": "Si", "note": "Its own record lists a doubt. On a finer k-mesh, r²SCAN+rVV10 gives -1.31 eV. The program warned of one of its states in HSE06-D3(BJ).", "r²SCAN+rVV10": -1.33, "HSE06-D3(BJ)": -1.62, "rev-vdW-DF2": -1.07, "RPBE": -1.03}], "agreement": {"margin": 0.03, "all methods but RPBE": {"on_each_member's_sign": {"agree": 2, "disagree": 0}, "on_each_pair's_order": {"agree": 1, "disagree": 0}}, "all methods": {"on_each_member's_sign": {"agree": 2, "disagree": 0}, "on_each_pair's_order": {"agree": 1, "disagree": 0}}, "HSE06-D3(BJ) against r²SCAN+rVV10": {"on_each_member's_sign": {"agree": 2, "disagree": 0}, "on_each_pair's_order": {"agree": 1, "disagree": 0}, "mean_difference": -0.265, "mean_absolute_difference_as_percent_of_the_mean_size": 17.0, "mean_absolute_difference_in_changes_between_members_as_percent_of_their_mean_size": 10.9}, "rev-vdW-DF2 against r²SCAN+rVV10": {"on_each_member's_sign": {"agree": 2, "disagree": 0}, "on_each_pair's_order": {"agree": 1, "disagree": 0}, "mean_difference": 0.235, "mean_absolute_difference_as_percent_of_the_mean_size": 15.1, "mean_absolute_difference_in_changes_between_members_as_percent_of_their_mean_size": 10.9}, "RPBE against r²SCAN+rVV10": {"on_each_member's_sign": {"agree": 2, "disagree": 0}, "on_each_pair's_order": {"agree": 1, "disagree": 0}, "mean_difference": 0.26, "mean_absolute_difference_as_percent_of_the_mean_size": 16.7, "mean_absolute_difference_in_changes_between_members_as_percent_of_their_mean_size": 17.4}}}]}